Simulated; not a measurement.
{"formula": "Cs2LaGdS4", "space_group": "P-3m1", "property": "magnetic ordering temperature, exchange couplings and magnons", "method": {"name": "r²SCAN+rVV10 fit to collinear orders' energies, with a classical Monte Carlo", "program": "The DFT code and UppASD 6.0.2", "known_error": "Our tests had too few crystals with such spins to give its error."}, "notes": ["These values belong to the calculated collinear order, which may well not be the real one, and another order would have others.", "The couplings are from the energies of collinear orders, with the relaxed crystal held. 14 runs were made, in cells of up to 32 atoms. The k-meshes have 12 to 36 points.", "The model leaves out anisotropy, which can hold a collinear order against a small gain.", "The Curie–Weiss temperature is much rougher than an ordering temperature, and can have the wrong sign where couplings compete.", "A coupling's neighbours are the number of such pairs that an atom of its first site has, on average.", "With the same couplings, quantum spins S would have mean-field and Curie–Weiss temperatures (S + 1)/S times as large as these classical ones.", "The model leaves out the spins' dipolar energy, which matters where they order at a few kelvin.", "The remaining notes are on the crystal's structure and ground state.", "The gap in r²SCAN+rVV10 is typically 20 to 30% too narrow, by our tests.", "r²SCAN+rVV10 can choose the wrong magnetic order, or give one to a crystal that really has none."], "caution": "Some of these results are doubtful; see the notes after them.", "values": {"neel_temperature_K": null, "mean_field_temperature_K": null, "curie_weiss_temperature_K": -13, "model_keeps_the_order": false, "magnon_bandwidth_meV": null, "mean_spins_with_what_they_induce_μB": {"Gd": 7.0}, "chief_couplings": [{"pair": "Gd–Gd", "distance_Å": 4.2, "neighbours": 6, "spins": "67% opposed", "J_meV": -0.54}]}, "structure": {"cell": {"a": 4.204, "c": 16.055}, "sites": [["Cs", "2d", "1/3", "2/3", 0.254], ["La", "1a", 0, 0, 0], ["Gd", "1b", 0, 0, 0.5], ["S", "2d", "1/3", "2/3", 0.5896], ["S", "2d", "1/3", "2/3", 0.9022]], "relaxed_in": "r²SCAN+rVV10", "starting_structure": "a calculated one from the Open Quantum Materials Database"}, "ground_state": {"method": "r²SCAN+rVV10", "program": "dft", "energy_above_hull_meV_per_atom": 9, "magnetic_order": "antiferromagnetic"}, "notes_on_the_results": {"notes": ["They are fitted to E = −Σ J e·e over pairs of unit vectors, so a positive J favours parallel spins. There are 4 couplings, out to 16.1 Å, which take in those of longer bonds. Of the couplings, 3 are too small to tell from none, and taken as none. The fit misses the energies by 0.02 meV per spin, where those energies span 2.2 meV per spin.", "All of one atom's couplings add up to: Gd +1.08 meV. In such a sum each counts as positive where it favours this order. In the model, parallel spins lie 2.2 meV per spin above this order, with the structure held.", "Cooled in UppASD, the model ends in a spiral or canted state, 0.27 meV per spin below this order. That gain is 33.3% of the cooled state's energy. In that state the Gd–Gd pairs at 4.20 Å that are parallel in this order have a mean cosine of −0.50, and the Gd–Gd pairs at 4.20 Å that are opposed in this order have a mean cosine of −0.50.", "In a classical Monte Carlo (UppASD) the cooled state orders at 1.9 K, against 6.3 K in mean field. Since that state isn't the collinear order that was calculated, neither of its temperatures is given as a value. In one direction its order has next to no stiffness, since its layers or chains are hardly coupled or since couplings cancel, and a lone layer or chain of such spins never quite orders. So the Monte Carlo's figure is only an estimate: the temperature at which the order spreads across the finite sample that was simulated, or across one of its layers. Whether and where the real crystal orders would depend on its anisotropy and on quantum fluctuations, which are left out."]}, "run_times": {"this_property": ["r²SCAN+rVV10 single point, 12 runs (spin-polarised): from 12 s (16 atoms, 24 k-points) to 34 s (32 atoms, 12 k-points) on 16 vCPUs (Intel Xeon), summing to 4.3 min.", "r²SCAN+rVV10 single point, 2 runs (16 atoms, 36 k-points, spin-polarised): 10 to 12 s each on 4 vCPUs (AMD EPYC).", "UppASD, classical Heisenberg Monte Carlo temperature scan with the model's ground state (2 spins and 6 couplings per cell, supercells of some thousands of spins): 69 s on 16 vCPUs (AMD EPYC).", "Together these used 89 vCPU-minutes."]}}